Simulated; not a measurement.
{"formula": "CaNi4Cu", "space_group": "P-6m2", "property": "optical response and colour of a metal", "method": {"name": "r²SCAN", "program": "dft", "known_error": "In our tests on 21 metals, its reflectance near 633 nm missed the measured one by 4 percentage points in the median, but by 19 to 28 in copper, TiN and AuAl₂, and in an earlier test by 38 in VN."}, "notes": ["The spectrum is that of independent particles, without local fields or spin–orbit coupling. The free electrons' damping isn't calculated, but taken as 0.1 eV. The transitions between bands are smeared by 0.1 eV, and their lifetimes, which would smooth peaks and dips, are left out.", "A reflectance is a flat surface's at normal incidence, and the colour is that of its mirror reflection in daylight. They and ε are means over polarisations. The film is free-standing and has that mean ε, and the sunlight is AM1.5G. The sphere is far smaller than the wavelength, and a value for a range is a mean over photon energy.", "These are the figures of the magnetic order that is given, and can change much with that order. The plasma energy and colour can be far off if the moments are false.", "The lowest plasmon is taken as the first energy at which ε₁ rises through zero with an ε₂ under 2, or under 5 if that zero is sharp. The strongest peak of energy loss can lie far higher. Over 8 eV ε₁ often grazes zero, so the plasmon can be many eV wide, and another zero could have counted. Its energy hasn't been tested against measurement.", "The remaining notes are on the crystal's structure and ground state.", "r²SCAN can give a metal moments that are too large, or that the real one lacks, and can choose the wrong order."], "values": {"unscreened_plasma_energy_of_free_electrons_eV": 4.03, "polarisation_of_plasmon_and_onset": "none, as they are those of the mean ε", "lowest_plasmon_eV": 8.42, "interband_onset_eV": null, "reflectance_percent": {"450 nm": 55, "550 nm": 61, "633 nm": 64, "650 nm": 64}, "permittivity_at_633_nm": {"ε1": -9.2, "ε2": 20}, "interband_ε2": {"0.5 eV": 60, "0.75 eV": 37, "1 eV": 41, "1.25 eV": 35, "1.5 eV": 32, "2 eV": 19, "3 eV": 11, "5 eV": 5.0}, "plasmonic_quality_−ε1/ε2_at_633_nm": 0.47, "colour_CIELAB": {"L*": 82, "a*": 1, "b*": 5, "C*": 5}, "sunlight_absorbed_by_an_opaque_piece_percent": 36, "daylight_through_a_10_nm_film_percent": 26, "width_of_hyperbolic_range_eV": 0.0, "absorption_of_a_small_sphere_in_water_um2_per_um3": {"400 to 700 nm": 19, "700 to 1350 nm": 4.4}, "mean_interband_ε2_from_800_to_2500_nm": 39}, "structure": {"cell": {"a": 4.901, "c": 3.914}, "sites": [["Ca", "1a", 0, 0, 0], ["Ni", "1c", "1/3", "2/3", 0], ["Ni", "3k", 0.4992, 0.5008, 0.5], ["Cu", "1e", "2/3", "1/3", 0]], "relaxed_in": "r²SCAN", "starting_structure": "a guess, made by putting other elements into another crystal's structure, and relaxing or resizing it with learned potentials"}, "ground_state": {"method": "r²SCAN", "program": "dft", "energy_above_hull_meV_per_atom": 0, "magnetic_order": "ferromagnetic"}, "notes_on_the_results": {"notes": ["The free electrons' plasma energy is 4.03 eV (4.0 across c and 4.1 along c). With the transitions between bands, the lowest plasmon lies at 8.42 eV, where the mean ε₁ rises through zero and ε₂, with the free electrons' part, is 1.6. By axis, the lowest plasmons are: none under 8 eV across c and 7.89 eV (a zero at 0.69 eV is too damped) along c.", "The mean ε₂ of the transitions between bands is already over 1 at 0.3 eV, the lowest energy that is looked at, so no onset is given. A clear window, in which it stays under 1 just above the plasmon, is looked for only where the plasmon lies under 5 eV.", "At 633 nm, depending on the polarisation, it reflects 61% across c and 69% along c, a contrast of 9 points by the unrounded values.", "The absorption of a small sphere of it in water has no strong, clear peak between 0.5 and 5 eV, but rises to 93 μm² per μm³ by 5 eV. The sphere's plasmon needs ε₁ near −3.5 and a small ε₂.", "From 0.70 eV to 0.91 eV, ε₁ is negative for one polarisation and positive for another, and that is the widest of several such stretches. But to count as hyperbolic it has to be larger in size than ε₂ in both, and no such range is 0.05 eV wide. Within that stretch it comes nearest at 0.80 eV, where ε is −17 + 35i across c and 18 + 61i along c."]}, "run_times": {"this_property": ["r²SCAN single point with independent-particle optics (6 atoms, 1,300 k-points, 103 bands, k·p interpolation between the k-points, spin-polarised): 3.0 min on 4 vCPUs (AMD EPYC)."]}}